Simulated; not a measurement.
{"formula": "CaYIn", "space_group": "P6_3/mmc", "property": "Bader charges", "method": {"name": "r²SCAN, with Bader's analysis of the density", "program": "our DFT code", "known_error": "In our tests on over 100 crystals, our DFT code's and VASP's mean charges of an element differed by 0.01 e in the median, and by about 0.3 e at most, in perchlorates, where our DFT code's match a calculation with all the electrons."}, "notes": ["A Bader charge is not an oxidation state: in a salt it's usually smaller, and in an alloy it also counts how the atoms share the space.", "Our own script averages the atoms' charges, and gives any maximum of the density on a bond between two like atoms of a non-metal or metalloid to those atoms.", "Electrons between the atoms, as in an electride, count as an atom's unless the density has a maximum there."], "values": {"mean_charges_e": {"Ca": 1.23, "Y": 1.34, "In": -2.56}, "mean_basin_volumes_Å3": {"Ca": 16.3, "Y": 21.2, "In": 50.0}}, "structure": {"cell": {"a": 5.407, "c": 6.909}, "sites": [["Ca", "2a", 0, 0, 0], ["Y", "2c", "1/3", "2/3", 0.25], ["In", "2d", "1/3", "2/3", 0.75]], "relaxed_in": "r²SCAN", "starting_structure": "a calculated one from the Open Quantum Materials Database"}, "ground_state": {"method": "r²SCAN", "program": "our DFT code", "energy_above_hull_meV_per_atom": 0, "magnetic_order": "none"}, "run_times": {"this_property": ["Our DFT code, r²SCAN single point with Bader charges (6 atoms, 567 k-points): 11 s on 4 vCPUs (AMD EPYC)."]}}